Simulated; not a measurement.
{"formula": "C9H8N2O7", "space_group": "Fdd2", "property": "effective masses", "method": {"name": "r²SCAN+rVV10 without spin–orbit coupling or phonons, as the bare bands' conductivity masses, averaged over each edge's carriers at 300 K", "program": "The DFT code and BoltzTraP2 26.3.1"}, "notes": ["A carrier's mass is the harmonic mean over directions.", "The distance to the next band is the least at one k-point, among the states within 0.1 eV of the edge.", "The remaining notes are on the crystal's structure and ground state.", "In a crystal of molecules, the gap in r²SCAN+rVV10 was typically 35 to 45% narrower than by G₀W₀ in our tests."], "values": {"electron_mass_mₑ": 11, "electron_masses_by_direction_mₑ": {"along c": 9.2, "along a": 12, "along b": 13}, "electron_density_of_states_mass_mₑ": 10, "effective_density_of_conduction_states_at_300_K_per_cm3": 8e+20, "conduction_bottom_at": "Γ", "distance_to_the_next_conduction_band_eV": 0.0, "hole_mass_mₑ": 16, "hole_masses_by_direction_mₑ": {"along b": 8.2, "along c": 25, "along a": 39}, "hole_density_of_states_mass_mₑ": 15, "effective_density_of_valence_states_at_300_K_per_cm3": 1.5e+21, "valence_top_at": "Γ", "distance_to_the_next_valence_band_eV": 0.0}, "structure": {"cell": {"a": 13.173, "b": 14.254, "c": 10.178}, "sites": [["C", "8a", 0, 0, 0], ["C", "16b", 0.007, 0.2197, 0.2378], ["C", "16b", 0.0228, 0.136, 0.6166], ["C", "16b", 0.0657, 0.2342, 0.6438], ["C", "16b", 0.0777, 0.3683, 0.1861], ["H", "16b", 0.0116, 0.1233, 0.5118], ["H", "16b", 0.0689, 0.2775, 0.5555], ["H", "16b", 0.0707, 0.0796, 0.6549], ["H", "16b", 0.1084, 0.4836, 0.9358], ["O", "8a", 0, 0, 0.8833], ["O", "16b", 0.0053, 0.1432, 0.2881], ["O", "16b", 0.0808, 0.0144, 0.081], ["O", "16b", 0.1068, 0.1779, 0.9358], ["N", "16b", 0.0845, 0.2854, 0.2569]], "relaxed_in": "r²SCAN+rVV10", "starting_structure": "a measured one from the Crystallography Open Database"}, "ground_state": {"method": "r²SCAN+rVV10", "program": "dft", "energy_above_hull_meV_per_atom": 323, "magnetic_order": "none"}, "notes_on_the_results": {"on_the_method": {"known_error": "We have no test on crystals of molecules or on bands as narrow as its electrons' and holes', whose masses depend strongly on the functional, and whose real carriers often hop as small polarons."}}, "run_times": {"this_property": ["r²SCAN+rVV10 single point with band energies, 6 runs (52 atoms, 3×3×3 k-mesh): from 7 s (bands at 1 k-point) to 2.0 min (bands at 320 k-points) on 16 vCPUs (Intel Xeon), summing to 5.0 min.", "BoltzTraP2, band interpolation and Boltzmann transport (52 atoms, 8 bands, 351 irreducible k-points): 3 s on 4 vCPUs (AMD EPYC).", "Together these used 79 vCPU-minutes."]}}